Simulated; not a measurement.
{"formula": "Ba8FeNb6O24", "space_group": "C2/m", "property": "electric field gradients and quadrupole couplings", "method": {"name": "r²SCAN+U (U = 2.5 eV on Fe)", "program": "dft", "known_error": "In our tests on 74 crystals, none a known magnet or with a U, 83 quadrupole couplings lay typically 10% from the measured ones, but small ones can be far off, and in four salts with nearly degenerate d orbitals Fe's Mössbauer splittings were mostly 1.6 to 3 times too large."}, "notes": ["The gradients are for atoms at rest. Vzz is the tensor's principal value of largest size. A coupling is the size of eQVzz/h, for the isotope's tabulated quadrupole moment Q (Stone, IAEA, INDC(NDS)-0833, 2021). A site's number counts its element's sites in the structure's order.", "The gradients are those of the magnetic state, whose order, uneven filling of the orbitals or slight distortion can give a site a gradient or an asymmetry that the structure's symmetry forbids. Where it makes a site's atoms differ, the largest is given. An NQR line leaves out the hyperfine field of that order, which would split it.", "The remaining notes are on the crystal's structure and ground state.", "In our tests on oxides, the gap in r²SCAN with a U missed measured ones by 0.5 eV on average, and was about as often too wide as too narrow.", "r²SCAN+U can choose the wrong magnetic order, or give one to a crystal that really has none.", "With a U, an order of the d orbitals can distort a crystal far more than it really does."], "caution": "The crystal's structure or ground state is in some doubt; see the notes after the results.", "values": {"sites": {"Ba1": {"Vzz_1e21_V_per_m2": -1.27, "asymmetry": 0.14, "isotope": "137Ba", "quadrupole_coupling_size_MHz": 7.25, "highest_NQR_line_MHz": 3.64}, "Ba2": {"Vzz_1e21_V_per_m2": 1.11, "asymmetry": 0.72, "isotope": "137Ba", "quadrupole_coupling_size_MHz": 6.32, "highest_NQR_line_MHz": 3.42}, "Ba3": {"Vzz_1e21_V_per_m2": 0.66, "asymmetry": 0.06, "isotope": "137Ba", "quadrupole_coupling_size_MHz": 3.78, "highest_NQR_line_MHz": 1.89}, "Ba4": {"Vzz_1e21_V_per_m2": -4.05, "asymmetry": 0.05, "isotope": "137Ba", "quadrupole_coupling_size_MHz": 23.1, "highest_NQR_line_MHz": 11.6}, "Fe": {"Vzz_1e21_V_per_m2": 18.6, "asymmetry": 0.21}, "Nb1": {"Vzz_1e21_V_per_m2": 6.78, "asymmetry": 0.04, "Vzz_axis": "along c", "isotope": "93Nb", "quadrupole_coupling_size_MHz": 52.5, "highest_NQR_line_MHz": 8.75}, "Nb2": {"Vzz_1e21_V_per_m2": 2.84, "asymmetry": 0.23, "Vzz_axis": "at 55° to its shortest bond (to O)", "isotope": "93Nb", "quadrupole_coupling_size_MHz": 22.0, "highest_NQR_line_MHz": 3.65}, "Nb3": {"Vzz_1e21_V_per_m2": 1.09, "asymmetry": 0.02, "Vzz_axis": "at 45° to its shortest bond (to O)", "isotope": "93Nb", "quadrupole_coupling_size_MHz": 8.4, "highest_NQR_line_MHz": 1.4}, "O1": {"Vzz_1e21_V_per_m2": -1.98, "asymmetry": 0.09, "isotope": "17O", "quadrupole_coupling_size_MHz": 1.23, "highest_NQR_line_MHz": 0.368}, "O2": {"Vzz_1e21_V_per_m2": 1.38, "asymmetry": 0.19, "isotope": "17O", "quadrupole_coupling_size_MHz": 0.851, "highest_NQR_line_MHz": 0.254}, "O3": {"Vzz_1e21_V_per_m2": 1.04, "asymmetry": 0.32, "isotope": "17O", "quadrupole_coupling_size_MHz": 0.646, "highest_NQR_line_MHz": 0.19}, "O4": {"Vzz_1e21_V_per_m2": 2.07, "asymmetry": 0.01, "isotope": "17O", "quadrupole_coupling_size_MHz": 1.28, "highest_NQR_line_MHz": 0.384}, "O5": {"Vzz_1e21_V_per_m2": -1.95, "asymmetry": 0.1, "isotope": "17O", "quadrupole_coupling_size_MHz": 1.2, "highest_NQR_line_MHz": 0.361}, "O6": {"Vzz_1e21_V_per_m2": 1.35, "asymmetry": 0.02, "isotope": "17O", "quadrupole_coupling_size_MHz": 0.835, "highest_NQR_line_MHz": 0.251}, "O7": {"Vzz_1e21_V_per_m2": 1.32, "asymmetry": 0.23, "isotope": "17O", "quadrupole_coupling_size_MHz": 0.818, "highest_NQR_line_MHz": 0.243}, "O8": {"Vzz_1e21_V_per_m2": 2.07, "asymmetry": 0.06, "isotope": "17O", "quadrupole_coupling_size_MHz": 1.28, "highest_NQR_line_MHz": 0.383}}}, "structure": {"cell": {"a": 10.062, "b": 5.812, "c": 18.932, "beta": 90.28}, "sites": [["Ba", "4i", 0.0029, 0, 0.8138], ["Ba", "4i", 0.3301, 0, 0.0619], ["Ba", "4i", 0.3329, 0, 0.456], ["Ba", "4i", 0.3351, 0, 0.6821], ["Fe", "2a", 0, 0, 0], ["Nb", "4i", 0.001, 0, 0.6145], ["Nb", "4i", 0.3311, 0, 0.2539], ["Nb", "4i", 0.3362, 0, 0.878], ["O", "4i", 0.1643, 0, 0.5707], ["O", "4i", 0.1669, 0, 0.3075], ["O", "4i", 0.1771, 0, 0.9333], ["O", "4i", 0.4943, 0, 0.1874], ["O", "8j", 0.0809, 0.2453, 0.4294], ["O", "8j", 0.0828, 0.2601, 0.066], ["O", "8j", 0.0869, 0.2539, 0.6925], ["O", "8j", 0.2467, 0.2482, 0.1875]], "relaxed_in": "r²SCAN+U (U = 2.5 eV on Fe)", "starting_structure": "a calculated one from the Open Quantum Materials Database"}, "ground_state": {"method": "r²SCAN+U", "program": "dft", "energy_above_hull_meV_per_atom": 0, "magnetic_order": "antiferromagnetic"}, "notes_on_the_results": {"notes": ["By Löwdin's projections, Nb1's d orbitals hold 3.14 electrons, and dxy + dx²−y² − (dxz + dyz)/2 − dz² is +0.11, with z along the axis of Vzz; Nb2's d orbitals hold 3.07 electrons, and dxy + dx²−y² − (dxz + dyz)/2 − dz² is +0.02, with z along the axis of Vzz; Nb3's d orbitals hold 3.10 electrons, and dxy + dx²−y² − (dxz + dyz)/2 − dz² is +0.01, with z along the axis of Vzz. These counts move charge from anions to cations, so they compare only between sites with like neighbours, and to about 0.03 electron. A positive imbalance makes Vzz more positive, but uneven p orbitals, which aren't counted, often outweigh it.", "The remaining notes are on the crystal's structure and ground state.", "The crystal's structure is within 0.1 Å of space group P-3m1.", "The crystal's relaxation began in space group P-3m1 with 39 atoms in the primitive cell, and didn't keep that symmetry.", "The electrons with a U may settle in several states, and this is the lowest that a search found in this cell."]}, "run_times": {"this_property": ["r²SCAN+U single point with electric field gradients (78 atoms, 48 k-points, spin-polarised): 7.3 min on 16 vCPUs (AMD EPYC).", "r²SCAN+U single point (78 atoms, 48 k-points, spin-polarised): 4.0 min on 32 vCPUs (AMD EPYC).", "Together these used 4.1 vCPU-hours."]}}